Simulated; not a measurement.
{"material": "In₀.₉₃₇₅Al₀.₀₆₂₅As/Hg₀.₅Mg₀.₅S₀.₂₅Se₀.₄₃₇₅Te₀.₃₁₂₅ on GaSb(110)", "family": "junctions between semiconductors of different families", "design": {"substrate": "GaSb", "face": "110", "first": "In0.9375Al0.0625As", "second": "Hg0.5Mg0.5S0.25Se0.4375Te0.3125"}, "junction": "In₀.₉₃₇₅Al₀.₀₆₂₅As/Hg₀.₅Mg₀.₅S₀.₂₅Se₀.₄₃₇₅Te₀.₃₁₂₅ on GaSb(110)", "substrate": "GaSb", "face": "110", "method": "VASP. Each layer is strained to the substrate's lattice and relaxed in r²SCAN+rVV10. Its band edges are HSE06's, plus the shift that spin–orbit coupling gives the valence edge in r²SCAN. A superlattice of the two, relaxed in r²SCAN, lines them up. An alloy's conduction edge is the centre of its lowest unfolded valley. Its valence edge comes from the centre of its cell's three top levels, split again by the standard three-band formula, with its parents' calculated splitting under this strain and the cell's own strength of spin–orbit coupling.", "check_against_measurements": {"summary": "Against 14 measured junctions between families, the barrier for holes missed by 0.38 eV on average and by up to 0.75. Ten have germanium or its tin alloy as one side, six of them from one laboratory, and all ten steps came out too large in size. Only two join a III–V to a II–VI, and both came out about 0.2 eV too small. The other two, with silicon and copper chloride, came out 0.6 eV too small, and silicon-rich layers were left out of these rules after that was seen. Ten were measured on (001), where the offset depends on the interface's make-up, and all were calculated on (110). Barriers for electrons missed by 0.34 on average, their changes were no better than predicting none, and the gaps weren't scored.", "properties": {"barrier for holes": {"bar": "missed, with values 0.38 eV off on average against a bar of 0.34, though its error in a change is 0.17 where predicting no change has 0.49", "least_change_taken_as_resolved": "0.65 eV"}}, "failed": {"barrier for electrons": "an error in a change of 0.34 eV, against a bar of 0.17 and 0.33 for predicting no change"}}, "limits": "The atoms are at rest and the interfaces abrupt. Each layer is taken as coherent and uniform, whether or not it could be grown so. This method's gaps are mostly too small, by up to about 0.3 eV in cubic III–V compounds, 0.5 in cubic II–VI ones and 0.9 in ZnO, so it can close a narrow gap that is really open. Real interfaces between families mix and dope each other, which is left out. Against the centre of the top levels in cells of 256 atoms, in r²SCAN without spin–orbit coupling, an alloy's valence edge was mostly within 0.04 eV, but up to 0.12 too low in alloys of very unlike anions, whose highest, partly localised level lay up to 0.18 above it. The small cell also mixes the valleys, so the conduction edge can lie 0.3 eV above the cell's lowest level, and is then uncertain by about 0.1.", "definition": "A barrier is the step in energy that a carrier meets in passing from the first layer into the second, as the mean of the superlattice's two interfaces. For electrons it is the second layer's conduction edge less the first's, and for holes the first layer's valence edge less the second's.", "barriers_eV": {"HSE06": {"electrons": 0.295, "holes": 0.68}, "HSE06 with spin–orbit coupling": {"electrons": 0.295, "holes": 0.626}}, "alignment_as_calculated": "of type I, with both carriers in the first layer, though its smaller barrier is near enough to zero for the method's error to change the type", "first_layer": {"material": "In0.9375Al0.0625As", "cell": "one special quasirandom structure of 32 atoms", "unstrained_a_by_Vegards_law_A": 6.06, "mean_strain_in_plane_percent": 0.81, "strain_along_growth_axis_percent": -0.58, "mean_tensile_stress_in_plane_GPa": 1.0, "mean_bond_lengths_A": {"Al–As": 2.497, "In–As": 2.643}, "band_gap_eV": {"HSE06": 0.416, "HSE06 with spin–orbit coupling": 0.334}, "HSE06_valleys_above_conduction_edge_eV": {"Γ": [0.0], "L": [1.09, 1.09, 1.21, 1.21], "X": [1.68, 1.68, 1.67], "Δ": [1.74, 1.74, 1.74]}, "splitting_of_top_two_valence_bands_from_its_parents_under_this_strain_eV": 0.063, "small_cells_own_highest_level_above_the_valence_edge_eV": 0.003, "structure_before_relaxing": {"cell_A": [[8.639, 0.0, 0.0], [0.0, 12.218, 0.0], [0.0, 0.0, 8.529]], "symbols": ["In", "As", "In", "As", "In", "As", "In", "As", "In", "As", "In", "As", "In", "As", "In", "As", "In", "As", "In", "As", "In", "As", "In", "As", "In", "As", "In", "As", "In", "As", "Al", "As"], "positions_A": [[0.0, 0.0, 1.066], [0.0, 1.527, 3.198], [2.16, 3.054, 3.198], [2.16, 4.582, 1.066], [0.0, 0.0, 5.331], [0.0, 1.527, 7.463], [2.16, 3.054, 7.463], [2.16, 4.582, 5.331], [0.0, 6.109, 1.066], [0.0, 7.636, 3.198], [2.16, 9.164, 3.198], [2.16, 10.691, 1.066], [0.0, 6.109, 5.331], [0.0, 7.636, 7.463], [2.16, 9.164, 7.463], [2.16, 10.691, 5.331], [4.32, 0.0, 1.066], [4.32, 1.527, 3.198], [6.48, 3.054, 3.198], [6.48, 4.582, 1.066], [4.32, 0.0, 5.331], [4.32, 1.527, 7.463], [6.48, 3.054, 7.463], [6.48, 4.582, 5.331], [4.32, 6.109, 1.066], [4.32, 7.636, 3.198], [6.48, 9.164, 3.198], [6.48, 10.691, 1.066], [4.32, 6.109, 5.331], [4.32, 7.636, 7.463], [6.48, 9.164, 7.463], [6.48, 10.691, 5.331]]}, "structure_after_relaxing": {"cell_A": [[8.639, 0.0, 0.0], [0.0, 12.218, 0.0], [0.0, 0.0, 8.521]], "symbols": ["In", "As", "In", "As", "In", "As", "In", "As", "In", "As", "In", "As", "In", "As", "In", "As", "In", "As", "In", "As", "In", "As", "In", "As", "In", "As", "In", "As", "In", "As", "Al", "As"], "positions_A": [[-0.021, -0.036, 1.048], [-0.009, 1.506, 3.195], [2.16, 3.049, 3.195], [2.16, 4.617, 1.055], [-0.021, -0.036, 5.342], [-0.0, 1.533, 7.455], [2.16, 3.053, 7.456], [2.16, 4.617, 5.336], [-0.017, 6.131, 1.043], [0.0, 7.644, 3.195], [2.16, 9.156, 3.195], [2.16, 10.696, 1.065], [-0.017, 6.131, 5.348], [-0.103, 7.735, 7.455], [2.16, 9.154, 7.456], [2.16, 10.696, 5.326], [4.341, -0.036, 1.048], [4.329, 1.506, 3.195], [6.48, 3.041, 3.195], [6.48, 4.589, 1.065], [4.341, -0.036, 5.342], [4.32, 1.533, 7.455], [6.48, 3.047, 7.456], [6.48, 4.589, 5.325], [4.337, 6.131, 1.043], [4.319, 7.644, 3.195], [6.48, 9.158, 3.195], [6.48, 10.605, 0.965], [4.337, 6.131, 5.348], [4.422, 7.735, 7.455], [6.48, 9.16, 7.456], [6.48, 10.606, 5.426]]}}, "second_layer": {"material": "Hg0.5Mg0.5S0.25Se0.4375Te0.3125", "cell": "one special quasirandom structure of 32 atoms", "unstrained_a_by_Vegards_law_A": 6.12, "mean_strain_in_plane_percent": -0.18, "strain_along_growth_axis_percent": -0.14, "mean_tensile_stress_in_plane_GPa": -0.1, "mean_bond_lengths_A": {"Hg–S": 2.611, "Hg–Se": 2.682, "Hg–Te": 2.791, "Mg–S": 2.468, "Mg–Se": 2.577, "Mg–Te": 2.757}, "band_gap_eV": {"HSE06": 1.391, "HSE06 with spin–orbit coupling": 1.255}, "HSE06_valleys_above_conduction_edge_eV": {"Γ": [0.0], "L": [1.39, 1.4, 1.43, 1.4], "X": [2.07, 2.1, 2.09], "Δ": [2.16, 2.18, 2.11]}, "splitting_of_top_two_valence_bands_from_its_parents_under_this_strain_eV": 0.011, "small_cells_own_highest_level_above_the_valence_edge_eV": 0.105, "structure_before_relaxing": {"cell_A": [[8.639, 0.0, 0.0], [0.0, 12.218, 0.0], [0.0, 0.0, 8.664]], "symbols": ["Hg", "Se", "Hg", "S", "Mg", "Se", "Mg", "S", "Mg", "S", "Hg", "Se", "Mg", "Se", "Hg", "S", "Hg", "Te", "Mg", "Se", "Hg", "Se", "Mg", "Te", "Hg", "Te", "Hg", "Se", "Mg", "Te", "Mg", "Te"], "positions_A": [[0.0, 0.0, 1.083], [0.0, 1.527, 3.249], [2.16, 3.054, 3.249], [2.16, 4.582, 1.083], [0.0, 0.0, 5.415], [0.0, 1.527, 7.581], [2.16, 3.054, 7.581], [2.16, 4.582, 5.415], [0.0, 6.109, 1.083], [0.0, 7.636, 3.249], [2.16, 9.164, 3.249], [2.16, 10.691, 1.083], [0.0, 6.109, 5.415], [0.0, 7.636, 7.581], [2.16, 9.164, 7.581], [2.16, 10.691, 5.415], [4.32, 0.0, 1.083], [4.32, 1.527, 3.249], [6.48, 3.054, 3.249], [6.48, 4.582, 1.083], [4.32, 0.0, 5.415], [4.32, 1.527, 7.581], [6.48, 3.054, 7.581], [6.48, 4.582, 5.415], [4.32, 6.109, 1.083], [4.32, 7.636, 3.249], [6.48, 9.164, 3.249], [6.48, 10.691, 1.083], [4.32, 6.109, 5.415], [4.32, 7.636, 7.581], [6.48, 9.164, 7.581], [6.48, 10.691, 5.415]]}, "structure_after_relaxing": {"cell_A": [[8.639, 0.0, 0.0], [0.0, 12.218, 0.0], [0.0, 0.0, 8.643]], "symbols": ["Hg", "Se", "Hg", "S", "Mg", "Se", "Mg", "S", "Mg", "S", "Hg", "Se", "Mg", "Se", "Hg", "S", "Hg", "Te", "Mg", "Se", "Hg", "Se", "Mg", "Te", "Hg", "Te", "Hg", "Se", "Mg", "Te", "Mg", "Te"], "positions_A": [[-0.056, 0.114, 1.033], [-0.023, 1.555, 3.279], [2.072, 3.217, 3.177], [2.016, 4.579, 0.978], [0.181, 0.138, 5.414], [0.056, 1.634, 7.498], [2.117, 3.195, 7.561], [2.03, 4.577, 5.477], [0.101, 6.126, 1.15], [0.108, 7.486, 3.234], [2.073, 9.267, 3.311], [2.049, 10.703, 1.067], [0.17, 6.198, 5.352], [-0.002, 7.505, 7.592], [2.057, 9.209, 7.506], [2.037, 10.77, 5.419], [4.277, -0.084, 1.002], [4.32, 1.6, 3.232], [6.625, 3.12, 3.119], [6.616, 4.57, 1.034], [4.202, -0.036, 5.512], [4.248, 1.682, 7.599], [6.503, 2.967, 7.66], [6.541, 4.59, 5.422], [4.243, 5.915, 0.974], [4.254, 7.534, 3.254], [6.64, 8.997, 3.28], [6.51, 10.636, 1.103], [4.095, 5.819, 5.403], [4.346, 7.642, 7.441], [6.677, 9.109, 7.72], [6.589, 10.718, 5.486]]}}, "superlattice_before_relaxing": {"cell_A": [[8.639, 0.0, 0.0], [0.0, 12.218, 0.0], [0.0, 0.0, 34.327]], "symbols": ["In", "As", "In", "As", "In", "As", "In", "As", "In", "As", "In", "As", "In", "As", "In", "As", "In", "As", "In", "As", "In", "As", "In", "As", "In", "As", "In", "As", "In", "As", "Al", "As", "In", "As", "In", "As", "In", "As", "In", "As", "In", "As", "In", "As", "In", "As", "In", "As", "In", "As", "In", "As", "In", "As", "In", "As", "In", "As", "In", "As", "In", "As", "Al", "As", "Hg", "Se", "Hg", "S", "Mg", "Se", "Mg", "S", "Mg", "S", "Hg", "Se", "Mg", "Se", "Hg", "S", "Hg", "Te", "Mg", "Se", "Hg", "Se", "Mg", "Te", "Hg", "Te", "Hg", "Se", "Mg", "Te", "Mg", "Te", "Hg", "Se", "Hg", "S", "Mg", "Se", "Mg", "S", "Mg", "S", "Hg", "Se", "Mg", "Se", "Hg", "S", "Hg", "Te", "Mg", "Se", "Hg", "Se", "Mg", "Te", "Hg", "Te", "Hg", "Se", "Mg", "Te", "Mg", "Te"], "positions_A": [[8.618, 12.182, 1.048], [8.63, 1.506, 3.195], [2.16, 3.049, 3.195], [2.16, 4.617, 1.055], [8.618, 12.182, 5.342], [8.639, 1.533, 7.455], [2.16, 3.053, 7.456], [2.16, 4.617, 5.336], [8.622, 6.131, 1.043], [0.0, 7.644, 3.195], [2.16, 9.156, 3.195], [2.16, 10.696, 1.065], [8.622, 6.131, 5.348], [8.537, 7.735, 7.455], [2.16, 9.154, 7.456], [2.16, 10.696, 5.326], [4.341, 12.182, 1.048], [4.329, 1.506, 3.195], [6.48, 3.041, 3.195], [6.48, 4.589, 1.065], [4.341, 12.182, 5.342], [4.32, 1.533, 7.455], [6.48, 3.047, 7.456], [6.48, 4.589, 5.325], [4.337, 6.131, 1.043], [4.319, 7.644, 3.195], [6.48, 9.158, 3.195], [6.48, 10.605, 0.965], [4.337, 6.131, 5.348], [4.422, 7.735, 7.455], [6.48, 9.16, 7.456], [6.48, 10.606, 5.426], [8.618, 12.182, 9.569], [8.63, 1.506, 11.716], [2.16, 3.049, 11.716], [2.16, 4.617, 9.576], [8.618, 12.182, 13.862], [8.639, 1.533, 15.976], [2.16, 3.053, 15.976], [2.16, 4.617, 13.856], [8.622, 6.131, 9.563], [0.0, 7.644, 11.716], [2.16, 9.156, 11.716], [2.16, 10.696, 9.586], [8.622, 6.131, 13.868], [8.537, 7.735, 15.976], [2.16, 9.154, 15.976], [2.16, 10.696, 13.846], [4.341, 12.182, 9.569], [4.329, 1.506, 11.716], [6.48, 3.041, 11.716], [6.48, 4.589, 9.586], [4.341, 12.182, 13.862], [4.32, 1.533, 15.976], [6.48, 3.047, 15.976], [6.48, 4.589, 13.846], [4.337, 6.131, 9.563], [4.319, 7.644, 11.716], [6.48, 9.158, 11.716], [6.48, 10.605, 9.486], [4.337, 6.131, 13.868], [4.422, 7.735, 15.976], [6.48, 9.16, 15.976], [6.48, 10.606, 13.946], [8.583, 0.114, 18.074], [8.616, 1.555, 20.32], [2.072, 3.217, 20.218], [2.016, 4.579, 18.019], [0.181, 0.138, 22.455], [0.056, 1.634, 24.539], [2.117, 3.195, 24.602], [2.03, 4.577, 22.518], [0.101, 6.126, 18.191], [0.108, 7.486, 20.275], [2.073, 9.267, 20.352], [2.049, 10.703, 18.108], [0.17, 6.198, 22.393], [8.638, 7.505, 24.633], [2.057, 9.209, 24.548], [2.037, 10.77, 22.46], [4.277, 12.134, 18.043], [4.32, 1.6, 20.273], [6.625, 3.12, 20.16], [6.616, 4.57, 18.075], [4.202, 12.182, 22.553], [4.248, 1.682, 24.64], [6.503, 2.967, 24.701], [6.541, 4.59, 22.463], [4.243, 5.915, 18.016], [4.254, 7.534, 20.295], [6.64, 8.997, 20.321], [6.51, 10.636, 18.144], [4.095, 5.819, 22.444], [4.346, 7.642, 24.483], [6.677, 9.109, 24.761], [6.589, 10.718, 22.527], [8.583, 0.114, 26.717], [8.616, 1.555, 28.963], [2.072, 3.217, 28.861], [2.016, 4.579, 26.662], [0.181, 0.138, 31.098], [0.056, 1.634, 33.182], [2.117, 3.195, 33.245], [2.03, 4.577, 31.161], [0.101, 6.126, 26.834], [0.108, 7.486, 28.918], [2.073, 9.267, 28.995], [2.049, 10.703, 26.751], [0.17, 6.198, 31.036], [8.638, 7.505, 33.276], [2.057, 9.209, 33.19], [2.037, 10.77, 31.103], [4.277, 12.134, 26.686], [4.32, 1.6, 28.916], [6.625, 3.12, 28.803], [6.616, 4.57, 26.718], [4.202, 12.182, 31.196], [4.248, 1.682, 33.283], [6.503, 2.967, 33.344], [6.541, 4.59, 31.106], [4.243, 5.915, 26.658], [4.254, 7.534, 28.938], [6.64, 8.997, 28.964], [6.51, 10.636, 26.787], [4.095, 5.819, 31.087], [4.346, 7.642, 33.125], [6.677, 9.109, 33.404], [6.589, 10.718, 31.17]]}, "superlattice_after_relaxing": {"cell_A": [[8.639, 0.0, 0.0], [0.0, 12.218, 0.0], [0.0, 0.0, 34.327]], "symbols": ["In", "As", "In", "As", "In", "As", "In", "As", "In", "As", "In", "As", "In", "As", "In", "As", "In", "As", "In", "As", "In", "As", "In", "As", "In", "As", "In", "As", "In", "As", "Al", "As", "In", "As", "In", "As", "In", "As", "In", "As", "In", "As", "In", "As", "In", "As", "In", "As", "In", "As", "In", "As", "In", "As", "In", "As", "In", "As", "In", "As", "In", "As", "Al", "As", "Hg", "Se", "Hg", "S", "Mg", "Se", "Mg", "S", "Mg", "S", "Hg", "Se", "Mg", "Se", "Hg", "S", "Hg", "Te", "Mg", "Se", "Hg", "Se", "Mg", "Te", "Hg", "Te", "Hg", "Se", "Mg", "Te", "Mg", "Te", "Hg", "Se", "Hg", "S", "Mg", "Se", "Mg", "S", "Mg", "S", "Hg", "Se", "Mg", "Se", "Hg", "S", "Hg", "Te", "Mg", "Se", "Hg", "Se", "Mg", "Te", "Hg", "Te", "Hg", "Se", "Mg", "Te", "Mg", "Te"], "positions_A": [[8.59, 12.273, 1.174], [8.617, 1.631, 3.263], [2.152, 3.144, 3.209], [2.153, 4.525, 0.979], [8.614, 12.244, 5.359], [8.636, 1.621, 7.456], [2.151, 3.152, 7.465], [2.154, 4.724, 5.347], [8.646, 6.027, 1.099], [-0.024, 7.708, 3.14], [2.151, 9.199, 3.189], [2.142, 10.846, 1.135], [8.614, 6.238, 5.34], [8.531, 7.821, 7.47], [2.15, 9.245, 7.481], [2.155, 10.753, 5.327], [4.349, 12.268, 1.15], [4.331, 1.626, 3.25], [6.476, 3.176, 3.204], [6.479, 4.535, 0.976], [4.333, 12.252, 5.358], [4.309, 1.623, 7.459], [6.475, 3.135, 7.462], [6.471, 4.697, 5.349], [4.307, 6.003, 1.192], [4.33, 7.713, 3.189], [6.474, 9.273, 3.213], [6.478, 10.731, 1.017], [4.33, 6.239, 5.366], [4.414, 7.833, 7.471], [6.476, 9.244, 7.495], [6.473, 10.675, 5.467], [8.611, 12.279, 9.57], [8.622, 1.597, 11.716], [2.149, 3.137, 11.75], [2.15, 4.702, 9.602], [8.609, 12.268, 13.853], [8.627, 1.645, 15.943], [2.138, 3.151, 16.02], [2.14, 4.715, 13.894], [8.615, 6.222, 9.586], [-0.007, 7.734, 11.748], [2.146, 9.26, 11.749], [2.149, 10.791, 9.608], [8.61, 6.249, 13.928], [8.511, 7.703, 16.118], [2.074, 9.14, 15.956], [2.151, 10.79, 13.9], [4.333, 12.272, 9.57], [4.319, 1.594, 11.715], [6.471, 3.128, 11.733], [6.473, 4.674, 9.6], [4.332, 12.287, 13.869], [4.308, 1.654, 15.968], [6.479, 3.138, 15.959], [6.47, 4.696, 13.85], [4.328, 6.213, 9.555], [4.308, 7.75, 11.683], [6.476, 9.256, 11.748], [6.475, 10.699, 9.514], [4.317, 6.217, 13.806], [4.411, 7.858, 15.851], [6.533, 9.185, 15.975], [6.472, 10.698, 13.987], [8.583, 0.055, 17.938], [8.639, 1.443, 20.285], [2.093, 3.118, 20.225], [2.075, 4.643, 18.085], [0.197, 0.074, 22.44], [0.043, 1.537, 24.544], [2.099, 3.092, 24.614], [2.034, 4.473, 22.535], [0.06, 6.113, 18.217], [0.127, 7.401, 20.328], [2.095, 9.187, 20.417], [2.092, 10.615, 18.154], [0.172, 6.09, 22.415], [8.635, 7.423, 24.625], [2.076, 9.108, 24.55], [2.048, 10.708, 22.491], [4.312, 12.133, 17.864], [4.331, 1.481, 20.23], [6.637, 2.994, 20.145], [6.551, 4.609, 18.149], [4.224, 12.121, 22.536], [4.243, 1.599, 24.642], [6.492, 2.869, 24.683], [6.554, 4.475, 22.442], [4.246, 6.211, 17.789], [4.243, 7.431, 20.316], [6.636, 8.858, 20.289], [6.494, 10.468, 18.032], [4.107, 5.689, 22.433], [4.36, 7.534, 24.462], [6.677, 9.033, 24.688], [6.609, 10.643, 22.454], [8.593, 0.003, 26.72], [8.633, 1.471, 28.964], [2.093, 3.13, 28.815], [2.023, 4.501, 26.641], [0.209, 0.036, 31.073], [0.05, 1.493, 33.22], [2.122, 3.062, 33.139], [2.052, 4.493, 31.12], [0.085, 6.016, 26.798], [0.118, 7.372, 28.875], [2.083, 9.157, 28.974], [2.076, 10.613, 26.749], [0.194, 6.121, 31.0], [8.686, 7.528, 33.181], [2.084, 9.361, 33.397], [2.035, 10.654, 31.077], [4.299, 12.063, 26.691], [4.345, 1.518, 28.934], [6.647, 3.038, 28.796], [6.618, 4.461, 26.702], [4.212, 12.004, 31.146], [4.26, 1.546, 33.264], [6.494, 2.871, 33.29], [6.564, 4.518, 31.093], [4.261, 5.843, 26.664], [4.268, 7.428, 28.963], [6.658, 8.886, 28.898], [6.516, 10.533, 26.735], [4.115, 5.752, 31.137], [4.297, 7.596, 33.185], [6.644, 9.042, 33.363], [6.625, 10.611, 31.107]]}, "run_times": ["r²SCAN+rVV10 relaxation of a strained layer in VASP, 2 runs (32 atoms): 4,639 to 6,543 s each on 16 vCPUs (AMD EPYC).", "r²SCAN and HSE06 levels of a strained layer in VASP, 2 runs (32 atoms): 1,597 to 2,659 s each on 16 vCPUs (AMD EPYC).", "r²SCAN levels of a strained layer, without and with spin–orbit coupling, in VASP, 2 runs (32 atoms): 712 to 979 s each on 16 vCPUs (AMD EPYC).", "r²SCAN relaxation of the superlattice in VASP (128 atoms): 3,623 s on 60 vCPUs (AMD EPYC)."]}